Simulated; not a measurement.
{"formula": "Ba3ScNp2O9", "space_group": "Cm", "property": "effective masses", "method": {"name": "r²SCAN without spin–orbit coupling or phonons, as the bare bands' conductivity masses, averaged over each edge's carriers at 300 K", "program": "The DFT code and BoltzTraP2 26.3.1"}, "notes": ["A carrier's mass is the harmonic mean over directions.", "The distance to the next band is the least at one k-point, among the states within 0.1 eV of the edge.", "A density-of-states mass is that of one band with both spins which would hold as many carriers.", "The moments are held in their order, which a real crystal may have lost at 300 K. Another order, even of nearly the same energy, can halve or double a heavy mass.", "In reality an actinide's 5f bands are much changed by spin–orbit coupling and by correlation, which are left out, so the figures for any edge that is made of them are only a rough guide.", "Coordinates of k are in the reciprocal axes of the conventional cell.", "The remaining notes are on the crystal's structure and ground state.", "A partly filled 5f shell has several states in r²SCAN, and a calculation can end in one that is up to 0.1 eV per atom above the lowest, with another gap and another ranking of the magnetic orders. An order of the 5f electrons can distort a crystal far more here than it really does: in our tests it strained a cubic one by 3.5%.", "The ground state's moments on neptunium are the spins alone, without the orbital moments that spin–orbit coupling brings. The real moments on neptunium, and their order, may be quite different, or they may vanish.", "r²SCAN puts the filled 5f levels of neptunium too high and the empty ones too low, so the real gap may be much wider than r²SCAN's, as it was by 1.5 to 2 eV in our tests of three dioxides.", "r²SCAN can choose the wrong magnetic order, or give one to a crystal that really has none."], "caution": "Some of these results are doubtful; see the notes after them.", "structure": {"cell": {"a": 10.546, "b": 6.072, "c": 7.482, "beta": 90.35}, "sites": [["Ba", "2a", 0, 0, 0], ["Ba", "2a", 0.331, 0, 0.3109], ["Ba", "2a", 0.6644, 0, 0.6558], ["Sc", "2a", 0.6638, 0, 0.1578], ["Np", "2a", 0.0005, 0, 0.4805], ["Np", "2a", 0.3327, 0, 0.8298], ["O", "2a", 0.1846, 0, 0.6385], ["O", "2a", 0.4871, 0, 0.0042], ["O", "2a", 0.8265, 0, 0.3154], ["O", "4b", 0.0823, 0.2547, 0.3131], ["O", "4b", 0.2368, 0.2513, 0.9798], ["O", "4b", 0.4297, 0.2455, 0.6725]], "relaxed_in": "r²SCAN", "starting_structure": "a calculated one from the Alexandria database"}, "values": {"electron_mass_mₑ": 17, "electron_masses_by_direction_mₑ": {"along b": 11, "at 4° from the normal to the ab plane": 18, "at 4° from a": 40}, "electron_density_of_states_mass_mₑ": 7.2, "effective_density_of_conduction_states_at_300_K_per_cm3": 4.9e+20, "conduction_bottom_at": "zone-boundary point k = (0, 0, 0.5)", "distance_to_the_next_conduction_band_of_its_spin_eV": 0.01, "distance_to_the_conduction_bottom_of_the_other_spin_eV": 0.45, "hole_mass_mₑ": 15, "hole_masses_by_direction_mₑ": {"along a": 11, "along b": 13, "along c": 38}, "hole_density_of_states_mass_mₑ": 8.3, "effective_density_of_valence_states_at_300_K_per_cm3": 6e+20, "valence_top_at": "Γ", "distance_to_the_next_valence_band_of_its_spin_eV": 0.01, "distance_to_the_valence_top_of_the_other_spin_eV": 0.29}, "ground_state": {"method": "r²SCAN", "program": "dft", "energy_above_hull_meV_per_atom": 22, "magnetic_order": "ferrimagnetic"}, "notes_on_the_results": {"notes": ["The gap of these bands, 0.78 eV, is well under HSE06's, 2.46, so their edges may be other states than the real ones, or have other shapes.", "The remaining notes are on the crystal's structure and ground state.", "The crystal's relaxation began in space group P-3m1 with 15 atoms in the primitive cell, and didn't keep that symmetry."], "on_the_method": {"known_error": "We have no test on magnets or on bands as narrow as its electrons' and holes', whose masses depend strongly on the functional, and whose real carriers often hop as small polarons."}}, "run_times": {"this_property": ["r²SCAN single point with band energies, 5 runs (15 atoms, 90 k-points, spin-polarised): from 57 s (bands at 69 k-points) to 3.8 min (bands at 320 k-points) on 16 vCPUs (Intel Xeon), summing to 13 min.", "BoltzTraP2, band interpolation and Boltzmann transport (15 atoms, 10 bands, 237 irreducible k-points): 7 s on 4 vCPUs (Intel Xeon).", "Together these used 3.4 vCPU-hours."]}}